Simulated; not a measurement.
{"formula": "Ba2Cu(AsO4)2", "space_group": "C2/m", "property": "magnetic ordering temperature, exchange couplings and magnons", "method": {"name": "r²SCAN+U (U = 3 eV on Cu) fit to collinear orders' energies, with a classical Monte Carlo", "program": "The DFT code and UppASD 6.0.2", "known_error": "Our tests had too few crystals with such spins to give its error."}, "notes": ["The couplings are from the energies of collinear orders, with the relaxed crystal held. 10 runs were made, in cells of up to 26 atoms. The k-meshes have 24 points.", "They are fitted to E = −Σ J e·e over pairs of unit vectors, so a positive J favours parallel spins. There are 5 couplings, out to 8.9 Å, which take in those of longer bonds. They have as many terms as there are energies, so nothing tests the fit.", "Without a U, this fit gave KCuF₃ five times its measured temperature, so with spins on Cu its temperatures may be far too high.", "The Curie–Weiss temperature is much rougher than an ordering temperature, and can have the wrong sign where couplings compete.", "A coupling's neighbours are the number of such pairs that an atom of its first site has, on average.", "With the same couplings, quantum spins S would have mean-field and Curie–Weiss temperatures (S + 1)/S times as large as these classical ones.", "With a U the couplings and magnons may still be too strong. Classical spins order too low, which can hide that in the temperature.", "The remaining notes are on the crystal's structure and ground state.", "In our tests on ten oxides and oxychlorides of divalent Cu, the gap in r²SCAN with a U missed measured ones by 0.4 eV on average, and was from 1.0 too narrow to 0.4 too wide.", "r²SCAN+U can choose the wrong magnetic order, or give one to a crystal that really has none."], "caution": "Some of these results are doubtful; see the notes after them.", "structure": {"cell": {"a": 12.419, "b": 5.327, "c": 7.09, "beta": 106.95}, "sites": [["Ba", "4i", 0.3266, 0, 0.283], ["Cu", "2a", 0, 0, 0], ["As", "4i", 0.3665, 0, 0.7977], ["O", "4i", 0.2336, 0, 0.6466], ["O", "4i", 0.4567, 0, 0.6644], ["O", "8j", 0.1216, 0.2447, 0.0509]], "relaxed_in": "r²SCAN+U (U = 3 eV on Cu)", "starting_structure": "a calculated one, made by putting other elements into a structure from the Materials Project or the Crystallography Open Database and relaxing it with the learned potential PET-OMat"}, "values": {"neel_temperature_K": null, "mean_field_temperature_K": 38, "curie_weiss_temperature_K": -38, "model_keeps_the_order": true, "magnon_bandwidth_meV": 20, "fastest_magnon_speed_km_per_s": 16, "mean_spins_with_what_they_induce_μB": {"Cu": 1.0}, "chief_couplings": [{"pair": "Cu–Cu", "distance_Å": 5.33, "neighbours": 2, "spins": "opposed", "J_meV": -4.87}, {"pair": "Cu–Cu", "distance_Å": 6.76, "neighbours": 4, "spins": "half opposed", "J_meV": -0.04}, {"pair": "Cu–Cu", "distance_Å": 7.09, "neighbours": 2, "spins": "opposed", "J_meV": -0.01}, {"pair": "Cu–Cu", "distance_Å": 8.38, "neighbours": 4, "spins": "half opposed", "J_meV": 0.0}, {"pair": "Cu–Cu", "distance_Å": 8.87, "neighbours": 4, "spins": "parallel", "J_meV": 0.0}]}, "ground_state": {"method": "r²SCAN+U", "program": "dft", "energy_above_hull_meV_per_atom": 3, "magnetic_order": "antiferromagnetic"}, "notes_on_the_results": {"notes": ["All of one atom's couplings add up to: Cu +9.74 meV. In such a sum each counts as positive where it favours this order. In the model, parallel spins lie 9.8 meV per spin above this order, with the structure held.", "In the model this order is stable against every small turn, so no spiral, canting or other order lies lower.", "In a classical Monte Carlo (UppASD) it orders at 1.7 K, against 38 K in mean field. Its couplings of over a twentieth of the strongest join the spins only into chains. The Monte Carlo's figure then rests on what little holds the order together, and on the shape of the sample that was simulated, so it isn't given as a value. Whether and where the real crystal orders would also depend on quantum fluctuations and on the anisotropy, which is left out.", "The magnons are from linear spin-wave theory without anisotropy. The long waves' speed in the slowest direction couldn't be settled."]}, "run_times": {"this_property": ["r²SCAN+U single point, 10 runs (26 atoms, 24 k-points, spin-polarised): 10 to 22 s each on 16 vCPUs (AMD EPYC), summing to 2.5 min.", "UppASD, classical Heisenberg Monte Carlo temperature scan with the model's ground state and spin waves (2 spins and 16 couplings per cell, supercells of some thousands of spins): 29 s on 16 vCPUs (AMD EPYC).", "Together these used 47 vCPU-minutes."]}}